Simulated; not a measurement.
{"formula": "Sr4CaO5", "space_group": "I4/m", "property": "surface energy and band edges", "of": {"face": "(0 0 1)", "termination": "Sr4CaO5, with Sr4CaO5 at 2.55 Å beneath it as cut"}, "method": {"name": "r²SCAN on a slab, with HSE06 for the band edges that are marked so", "program": "dft", "known_error": "In our tests on ten faces, ionisation energies were on average 0.4 eV off in HSE06 and 0.8 in r²SCAN, and up to 1.1 and 1.7 too low (MgO), and seven faces' affinities 0.3 and 0.4 eV off on average, and up to 0.9 and 1.2; the surface energy is untested."}, "notes": ["The band edges are the crystal's own, and leave out the face's states in the gap.", "The cut breaks 12.4 Sr–O (2.55 Å) and 3.1 Ca–O (2.55 Å) bonds per nm², for the two new faces together.", "The slab is bare and stoichiometric. A learned potential (PET-OMat) chose its cut and starting positions, from which r²SCAN relaxed it, with its middle held. A reconstruction may have been missed.", "The remaining notes are on the crystal's structure and ground state.", "The gap in r²SCAN is typically 20 to 30% too narrow, by our tests."], "caution": "Some of these results are doubtful; see the notes after them.", "structure": {"cell": {"a": 8.044, "c": 5.101}, "sites": [["Sr", "8h", 0.2021, 0.3995, 0], ["Ca", "2a", 0, 0, 0], ["O", "2b", 0, 0, 0.5], ["O", "8h", 0.0952, 0.7102, 0]], "relaxed_in": "r²SCAN", "starting_structure": "a calculated one from the Alexandria database", "slab": {"atoms": 70, "thickness_A": 17.9, "surface_cell": {"a": 8.04, "b": 8.04, "gamma": 90.0}}}, "values": {"surface_energy_J_per_m2": 0.63, "ionisation_energy_eV": 4.02, "electron_affinity_eV": 0.15, "ionisation_energy_hse06_eV": 4.63, "electron_affinity_hse06_eV": -0.25, "gap_at_face_eV": 3.05, "filled_surface_states_above_valence_top_eV": 0.21, "empty_surface_states_below_conduction_bottom_eV": 0.6, "tensile_surface_stress_averaged_over_directions_N_per_m": 1.7, "outer_atoms_move_out_from_slab_middle_A": {"O": -0.09, "Sr": -0.01, "Ca": -0.16}}, "ground_state": {"method": "r²SCAN", "program": "dft", "energy_above_hull_meV_per_atom": 20, "magnetic_order": "none"}, "notes_on_the_results": {"notes": ["The lowest of the face's empty states lies only 0.75 eV under the vacuum level, and so may reach well outside the face."]}, "run_times": {"this_property": ["The learned potential PET-OMat, first guess at the structure, which DFT may not use (10 atoms): 13 s on 4 vCPUs (AMD EPYC).", "The learned potential PET-OMat, screening and relaxations of candidate slabs, 3 runs (at most 128 atoms): from 23 s (1 face) to 5.4 min (14 faces) on 16 vCPUs, summing to 7.4 min.", "r²SCAN relaxation in a fixed cell, 8 runs (cell with vacuum): from 14 s (30 atoms, 16 k-points, 5 steps) to 42 s (70 atoms, 8 k-points, 4 steps) on 16 vCPUs (AMD EPYC), summing to 3.9 min.", "r²SCAN single point, 7 runs (cell with vacuum): from 18 s (50 atoms, 9 k-points) to 35 s (70 atoms, 8 k-points) on 16 vCPUs (AMD EPYC), summing to 3.1 min.", "r²SCAN single point, 9 runs: from 10 s (10 atoms, 80 k-points) to 60 s (30 atoms, 16 k-points, cell with vacuum) on 4 vCPUs (AMD EPYC), summing to 3.9 min.", "r²SCAN single point with band energies, 4 runs (cell with vacuum): from 40 s (40 atoms, 16 k-points, bands at 26 k-points) to 78 s (70 atoms, 8 k-points, bands at 18 k-points) on 16 vCPUs (AMD EPYC), summing to 4.1 min.", "r²SCAN single point with band energies (10 atoms, 45 k-points, bands at 1 k-point): 6 s on 4 vCPUs (AMD EPYC).", "HSE06 single point with band energies (10 atoms, 45 k-points, bands at 2 k-points): 12 s on 16 vCPUs (AMD EPYC).", "HSE06 single point, 4 runs (cell with vacuum): from 4.2 min (30 atoms, 9 k-points) to 7.4 min (50 atoms, 3 k-points) on 16 vCPUs (AMD EPYC), summing to 23 min.", "Together these used 12 vCPU-hours.", "These runs were for 4 cuts of its faces together."]}}